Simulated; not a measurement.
{"formula": "Li3Mg2IrO6", "space_group": "C2/m", "property": "effective masses", "method": {"name": "r²SCAN without spin–orbit coupling or phonons, as the bare bands' conductivity masses, averaged over each edge's carriers at 300 K", "program": "Our DFT code and BoltzTraP2 26.3.1", "known_error": "We have no test on magnets or on bands as narrow as its holes', whose masses depend strongly on the functional, and whose real carriers often hop as small polarons."}, "notes": ["A carrier's mass is the harmonic mean over directions.", "The distance to the next band is the least at one k-point, among the states within 0.1 eV of the edge.", "The moments are held in their order, which a real crystal may have lost at 300 K. Another order, even of nearly the same energy, can halve or double a heavy mass.", "Values are capped at 50 mₑ. A heavier mass is only rough, and the interpolation's noise can make it far too light.", "The remaining notes are on the crystal's structure and ground state.", "The ground state's two gaps alone don't show whether spin–orbit coupling has inverted the bands.", "With spin–orbit coupling a gap in r²SCAN is usually too narrow, unless the bands are inverted, so it needn't be nearer the real one than the gap without.", "The magnetic orders were compared without spin–orbit coupling, which is strong on Ir, and can change which is lowest.", "r²SCAN can choose the wrong magnetic order, or give one to a crystal that really has none."], "caution": "Some of these results are doubtful; see the notes after them.", "values": {"electron_mass_mₑ": 3.0, "electron_masses_by_direction_mₑ": {"along a": 2.0, "along b": 2.0, "normal to the ab plane": "over 50"}, "electron_density_of_states_mass_mₑ": 6.3, "effective_density_of_conduction_states_at_300_K_per_cm3": 4e+20, "distance_to_the_next_conduction_band_of_its_spin_eV": 0.12, "hole_mass_mₑ": 3.5, "hole_masses_by_direction_mₑ": {"along b": 1.6, "at 2° from a": 4.4, "at 2° from the normal to the ab plane": "over 50"}, "hole_density_of_states_mass_mₑ": 11, "effective_density_of_valence_states_at_300_K_per_cm3": 9.6e+20, "distance_to_the_next_valence_band_of_its_spin_eV": 0.32}, "structure": {"cell": {"a": 5.121, "b": 8.94, "c": 5.092, "beta": 109.22}, "sites": [["Li", "2a", 0, 0, 0], ["Li", "4g", 0, 0.331, 0], ["Mg", "4h", 0, 0.1691, 0.5], ["Ir", "2d", 0, 0.5, 0.5], ["O", "4i", 0.2592, 0, 0.7254], ["O", "8j", 0.2377, 0.3388, 0.7341]], "relaxed_in": "r²SCAN", "starting_structure": "a calculated one, made by putting other elements into a structure from the Materials Project or the Crystallography Open Database and relaxing it with the learned potential PET-OMat"}, "ground_state": {"method": "r²SCAN", "program": "our DFT code", "energy_above_hull_meV_per_atom": 12, "magnetic_order": "antiferromagnetic"}, "repeats": [{"of": "a calculation of effective masses", "report": ["Carrier masses, on the structure that our DFT code relaxed, by BoltzTraP2 on VASP's bands in r²SCAN without spin–orbit coupling, whose gap is 0.26 eV. They are averaged over the carriers in all of a band edge's valleys at 300 K, with one relaxation time.", "Electrons: 1.97 mₑ along a, 2.03 along b and 150 normal to the ab plane, with a harmonic mean of 2.97. Their density-of-states mass, with all bands and valleys, is 6.25 mₑ. At the edge's own wavevector, the next band of its spin lies 0.40 eV higher. Among the states within 0.1 eV of the edge, that vertical distance falls to about 0.12 eV.", "Holes: 1.63 mₑ along b, 4.38 at 2° from a and 55 at 2° from the normal to the ab plane, with a harmonic mean of 3.48. Their density-of-states mass, with all bands and valleys, is 11.4 mₑ. At the edge's own wavevector, the next band of its spin lies 0.54 eV lower. Among the states within 0.1 eV of the edge, that vertical distance falls to about 0.31 eV.", "A mass over 50 mₑ is only rough, and the interpolation's noise can make it far too light.", "The magnetic cell is twice as large as the crystal's primitive cell. That folds the bands, so the next band can be the same one, brought from another wavevector.", "Each run chooses its own uniform k-mesh, which here has 256 points, so part of any difference from another run may be the mesh's."], "run_times": {"this_calculation": ["BoltzTraP2, band interpolation and Boltzmann transport (24 atoms, 8 bands, 590 irreducible k-points): 9 s on 4 vCPUs (AMD EPYC)."]}}], "notes_on_the_results": {"notes": ["Spin–orbit coupling, which is left out, takes much of r²SCAN's gap, so the real masses may be far from these, and even several times lighter.", "Electrons: 1.96 mₑ along a, 2.02 along b and 160 normal to the ab plane, with a harmonic mean of 2.97. Their density-of-states mass, with all bands and valleys, is 6.33 mₑ. At the edge's own wavevector, the next band of its spin lies 0.40 eV higher. Among the states within 0.1 eV of the edge, that vertical distance falls to about 0.12 eV.", "Holes: 1.61 mₑ along b, 4.38 at 2° from a and 56 at 2° from the normal to the ab plane, with a harmonic mean of 3.46. Their density-of-states mass, with all bands and valleys, is 11.3 mₑ. At the edge's own wavevector, the next band of its spin lies 0.54 eV lower. Among the states within 0.1 eV of the edge, that vertical distance falls to about 0.32 eV.", "The gap of these bands, 0.26 eV, is well under HSE06's, 1.57, but HSE06 can overstate the gaps of such compounds, so either may be the nearer.", "The real crystal may be a metal, without these band edges.", "The magnetic cell is twice as large as the crystal's primitive cell. That folds the bands, so the next band can be the same one, brought from another wavevector.", "The remaining notes are on the crystal's structure and ground state.", "Without a U, the gap in r²SCAN of a compound with moments on an open d shell can be several times too narrow.", "By the formula's charges, its Ir has four 5d electrons, and in an octahedron spin–orbit coupling usually leaves such an ion with no moment (J = 0). So the real crystal may well have no moments on Ir, and no order of them. In our tests K₂OsBr₆ and Ba₂YIrO₆ kept their moments even with the coupling, though both are really non-magnetic (Warzanowski et al., doi:10.1103/PhysRevB.108.125120, 2023; and Hammerath et al., arXiv:1707.06027, 2017)."]}, "run_times": {"this_property": ["Our DFT code, r²SCAN single point with band energies, 6 runs (24 atoms, 500 k-points, spin-polarised): from 15 s (bands at 2 k-points) to 80 s (bands at 320 k-points) on 16 vCPUs, summing to 3.8 min.", "BoltzTraP2, band interpolation and Boltzmann transport (24 atoms, 8 bands, 590 irreducible k-points): 10 s on 4 vCPUs (AMD EPYC).", "Together these used 61 vCPU-minutes."]}}